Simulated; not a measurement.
{"material": "amorphous W₆₇Si₃₃", "nominal_atomic_percent": {"Si": 33.0, "W": 67.0}, "how_its_cells_were_made": "The learned potential PET-MAD-S 1.6 cooled 6 melts of about 100 atoms (starting temperature 2800 to 3300 K) at 31 to 36 K/ps, with its pressure corrected to DFT's, to 45% of their starting temperature, and then to 300 K in a few ps. VASP, in r²SCAN at one k-point, without spin, then relaxed each glass's atoms and volume at 0 K. So fast a quench leaves more disorder than a real glass has, and the composition may really crystallise or unmix.", "cell": "Number 6 of 6. One cell's values scatter about the glass's.", "atoms_in_the_cell": {"Si": 33, "W": 67}, "structure": {"method": "A learned potential's quench, relaxed in r²SCAN by VASP.", "cubic_cell_side_angstrom": 11.496, "positions_angstrom": {"Si": [[10.62, 6.28, 0.67], [0.99, 3.94, 6.38], [2.89, 0.62, 1.99], [11.47, 2.03, 0.79], [4.44, 4.33, 2.55], [10.61, 7.67, 2.87], [3.2, 10.41, 8.92], [10.59, 9.99, 11.15], [2.56, 7.01, 0.84], [0.78, 4.37, 0.13], [0.21, 3.93, 3.91], [8.66, 8.49, 5.42], [6.43, 1.37, 4.45], [8.09, 10.53, 1.93], [6.12, 7.61, 8.16], [8.83, 3.86, 8.39], [8.37, 3.46, 3.93], [10.49, 1.81, 5.34], [0.34, 10.92, 4.92], [0.72, 10.4, 2.4], [8.9, 4.08, 1.07], [6.75, 0.37, 6.84], [6.57, 0.62, 0.49], [7.38, 4.74, 6.68], [1.08, 7.69, 7.47], [9.87, 10.1, 8.71], [7.21, 6.84, 0.61], [4.01, 5.29, 9.22], [3.51, 0.76, 6.03], [7.92, 6.18, 4.88], [2.85, 6.99, 3.29], [6.5, 0.82, 9.6], [5.22, 8.86, 3.43]], "W": [[10.98, 2.62, 7.77], [5.66, 9.88, 9.47], [4.4, 2.84, 9.8], [3.27, 9.59, 1.88], [2.46, 5.67, 7.28], [9.9, 4.63, 5.78], [5.43, 11.4, 2.58], [10.79, 8.99, 6.56], [3.45, 10.61, 4.28], [8.72, 6.75, 7.49], [3.24, 4.79, 0.14], [4.55, 2.32, 0.96], [4.92, 10.06, 6.8], [5.78, 3.76, 4.94], [8.22, 2.42, 6.11], [7.69, 7.86, 3.02], [3.3, 7.79, 5.62], [4.89, 7.05, 1.61], [11.42, 0.15, 7.35], [6.26, 2.8, 7.88], [1.76, 6.7, 9.89], [4.55, 0.76, 8.19], [6.91, 2.56, 2.07], [6.65, 5.3, 9.06], [4.18, 0.07, 11.13], [10.94, 0.63, 10.05], [3.59, 3.12, 6.85], [10.65, 7.59, 9.73], [5.96, 4.63, 0.26], [1.98, 1.16, 8.79], [7.71, 9.55, 7.57], [1.11, 8.63, 4.08], [11.07, 5.46, 8.23], [6.07, 9.4, 0.68], [7.01, 5.16, 2.63], [1.47, 1.85, 4.99], [5.03, 5.58, 6.8], [9.03, 1.46, 0.8], [2.78, 4.68, 4.61], [4.02, 2.03, 3.86], [2.15, 2.08, 11.17], [11.26, 1.11, 3.0], [7.49, 2.95, 10.53], [8.25, 10.82, 10.68], [5.12, 6.28, 4.12], [5.2, 7.16, 10.46], [3.55, 8.02, 8.26], [10.42, 3.25, 10.33], [0.94, 5.75, 2.32], [1.74, 3.92, 9.15], [0.59, 6.26, 5.25], [0.93, 9.58, 9.27], [9.72, 5.45, 3.19], [8.81, 1.13, 8.5], [6.95, 10.36, 4.63], [9.85, 9.89, 3.72], [6.18, 7.99, 5.75], [0.61, 8.42, 0.73], [9.2, 11.16, 6.06], [9.1, 8.43, 0.82], [3.29, 8.91, 10.9], [8.99, 5.56, 10.39], [2.05, 10.06, 6.6], [8.76, 0.94, 3.54], [1.43, 11.01, 0.07], [7.87, 8.04, 9.94], [2.04, 3.15, 2.28]]}}, "density": {"method": "The volume that VASP's r²SCAN gave after the learned potential's quench.", "known_error": "Against 31 measured amorphous metals it was 3% high on average, and its root-mean-square error in a change was 9%.", "g_per_cm3": 14.5}, "resistivity": {"method": "Calculated by the Kubo–Greenwood formula, in r²SCAN without spin, by our plane-wave PAW DFT code, at 500 eV on a shifted 3×3×3 mesh. The formula's delta function is broadened to a half-width of 0.1 eV at 1/e of its height. The conductivity is averaged over the axes. The structure is VASP's relaxed one, with no thermal motion, so the temperature enters only by the Fermi function. Spin–orbit coupling, localisation beyond the cell, and a real sample's impurities, voids and surfaces are left out.", "known_error": "It narrowly missed our bar on 93 measured amorphous metals with under 40% of Mn, Fe and Co. It was about 10% low on average, and the root-mean-square error of the logarithm was 26% (32% among films), against 53% for one constant. By a split made afterwards, the 71 that are based on transition metals give 21% against 28%, with 83% of clearly different pairs in the right order, where our bar is 85%. All ten that measure over 300 µΩ cm came out at 0.4 to 0.7 of that. Only one of the 93 held nitrogen, and none was a boride or phosphide of an early transition metal.", "at_300_k_microohm_cm": 176.0, "at_other_broadenings_microohm_cm": {"0.05 eV": 176.0, "0.2 eV": 171.0, "0.4 eV": 167.0}, "notes_on_the_results": {"cautions": ["Among the checked alloys that were calculated at 100 to 200 µΩ cm, one constant did as well as this method (22%), so a small difference from another such alloy may not be real."]}}, "density_of_states": {"method": "Our sums over the same levels, in r²SCAN without spin, by our plane-wave PAW DFT code, each broadened by exp(−x²/s²) with s = 0.15 eV, and counting both spins.", "known_error": "It wasn't checked against measurements. A measured Sommerfeld coefficient is larger than the bare one, by the electrons' coupling to vibrations and spins.", "at_the_fermi_level_per_ev_and_atom": 0.51}, "run_times": ["r²SCAN ground state and Kubo–Greenwood sums in our DFT code (100 atoms): 176 s on 16 vCPUs (AMD EPYC)."]}